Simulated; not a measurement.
{"formula": "Na4Mg(SCN)6", "space_group": "P-31c", "property": "Bader charges", "method": {"name": "r²SCAN, with Bader's analysis of the density", "program": "our DFT code", "known_error": "In our tests on over 100 crystals, our DFT code's and VASP's mean charges of an element differed by 0.01 e in the median, and by about 0.3 e at most, in perchlorates, where our DFT code's match a calculation with all the electrons."}, "notes": ["A Bader charge is not an oxidation state: in a salt it's usually smaller, and in an alloy it also counts how the atoms share the space.", "Our own script averages the atoms' charges, and gives any maximum of the density on a bond between two like atoms of a non-metal or metalloid to those atoms.", "The remaining notes are on the crystal's structure and ground state.", "The gap in r²SCAN is typically 20 to 30% too narrow, by our tests."], "structure": {"cell": {"a": 8.609, "c": 13.839}, "sites": [["Na", "2b", 0, 0, 0], ["Na", "2c", "1/3", "2/3", 0.25], ["Na", "4f", "1/3", "2/3", 0.5252], ["Mg", "2d", "2/3", "1/3", 0.25], ["C", "12i", 0.0036, 0.3438, 0.1356], ["N", "12i", 0.1309, 0.4695, 0.6565], ["S", "12i", 0.1608, 0.3529, 0.3918]], "relaxed_in": "r²SCAN", "starting_structure": "a measured one from the Crystallography Open Database"}, "values": {"mean_charges_e": {"Na": 0.89, "Mg": 1.78, "C": 0.54, "N": -1.5, "S": 0.07}, "mean_basin_volumes_Å3": {"Na": 10.2, "Mg": 4.8, "C": 11.3, "N": 20.4, "S": 32.7}}, "ground_state": {"method": "r²SCAN", "program": "our DFT code", "energy_above_hull_meV_per_atom": 93, "magnetic_order": "none"}, "notes_on_the_results": {"notes": ["The basins leave out 3% of the cell, where the density is under 0.001 electrons per bohr³."]}, "run_times": {"this_property": ["Our DFT code, r²SCAN single point with Bader charges (46 atoms, 48 k-points): 24 s on 16 vCPUs (AMD EPYC)."]}}